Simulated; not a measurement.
{"material": "amorphous As₃₂Ge₁₀S₅₈", "nominal_atomic_percent": {"As": 32.0, "Ge": 10.0, "S": 58.0}, "how_its_cells_were_made": "A learned potential (a NEP) cooled 6 melts of about 100 atoms (starting temperature 1200 K) at 0.7 K/ps, under 0.3 GPa, and another, PET-MAD, annealed them. VASP, in r²SCAN+rVV10 without spin, then relaxed each glass's atoms and volume at 0 K. The melts were cooled under a load, which was chosen to bring six trial glasses near their measured densities. So fast a quench leaves more disorder than a real glass has, and the composition may really crystallise or unmix.", "cell": "Number 3 of 6. One cell's values scatter about the glass's.", "atoms_in_the_cell": {"As": 32, "Ge": 10, "S": 58}, "structure": {"method": "A learned potential's quench, last relaxed in r²SCAN+rVV10 by our DFT code.", "cubic_cell_side_angstrom": 13.903, "positions_angstrom": {"As": [[8.99, 8.04, 10.03], [2.83, 2.51, 8.57], [3.88, 5.76, 1.02], [1.91, 8.66, 9.28], [0.43, 12.77, 4.34], [3.06, 2.84, 13.8], [9.73, 7.06, 2.25], [8.74, 10.37, 1.03], [7.73, 2.58, 5.63], [10.75, 4.83, 2.69], [1.98, 10.33, 7.39], [2.46, 0.61, 6.21], [6.5, 11.25, 4.25], [13.12, 2.65, 1.03], [5.56, 7.53, 3.94], [0.28, 8.66, 0.38], [7.66, 6.09, 1.25], [10.13, 2.44, 6.52], [8.35, 12.34, 8.94], [5.57, 10.36, 7.76], [13.68, 4.13, 11.9], [11.79, 6.14, 5.8], [9.89, 5.95, 8.89], [6.4, 1.46, 2.76], [11.89, 1.43, 11.61], [10.99, 9.61, 0.31], [9.83, 2.85, 13.89], [2.44, 7.02, 2.63], [0.37, 12.47, 10.96], [3.69, 9.23, 13.45], [11.17, 10.69, 10.64], [0.15, 1.81, 12.76]], "Ge": [[0.64, 5.56, 7.76], [7.3, 3.43, 8.97], [4.27, 13.16, 2.48], [3.38, 7.21, 6.55], [8.07, 1.06, 11.37], [5.08, 2.54, 11.51], [11.11, 11.87, 2.78], [11.21, 13.55, 5.74], [1.75, 11.8, 0.2], [6.92, 8.51, 12.74]], "S": [[3.67, 11.4, 8.47], [11.09, 8.4, 10.8], [7.93, 10.51, 12.78], [12.29, 3.25, 10.33], [9.1, 13.05, 10.99], [7.12, 9.07, 4.61], [3.28, 2.72, 6.36], [10.23, 0.39, 7.57], [12.82, 13.31, 2.71], [5.32, 6.37, 5.88], [13.67, 12.26, 13.18], [12.65, 4.53, 7.14], [6.58, 8.12, 1.0], [1.84, 8.15, 12.7], [6.22, 13.46, 1.48], [0.94, 1.07, 4.58], [1.25, 0.96, 8.13], [10.15, 10.92, 8.61], [11.75, 9.76, 2.48], [3.32, 11.34, 12.61], [6.78, 1.78, 7.58], [1.75, 4.4, 9.28], [10.81, 7.37, 0.3], [12.41, 4.5, 13.84], [4.28, 11.18, 3.52], [5.97, 0.62, 10.84], [11.21, 1.4, 0.99], [6.81, 5.73, 3.32], [11.25, 1.63, 4.72], [1.72, 5.9, 5.86], [1.48, 10.14, 1.66], [9.82, 12.43, 1.05], [3.01, 4.87, 2.9], [3.65, 7.37, 8.73], [5.35, 3.02, 13.67], [4.29, 1.18, 3.61], [13.4, 10.57, 10.06], [8.95, 3.57, 2.05], [6.66, 10.97, 9.69], [3.02, 9.25, 5.71], [6.34, 12.02, 6.39], [7.69, 0.65, 4.47], [5.58, 4.23, 10.16], [10.09, 4.89, 4.88], [0.35, 6.91, 1.81], [2.93, 2.02, 11.66], [13.1, 12.48, 6.24], [10.47, 7.33, 7.21], [4.94, 8.52, 11.71], [2.33, 13.56, 1.43], [2.49, 4.98, 13.31], [8.98, 2.82, 10.34], [8.21, 1.29, 13.59], [7.98, 5.22, 7.83], [10.02, 11.93, 4.72], [0.03, 7.43, 8.8], [8.06, 6.86, 11.75], [12.44, 13.6, 10.25]]}}, "density": {"method": "The volume that VASP's r²SCAN+rVV10 gave after the learned potential's quench.", "known_error": "It was about 4% under the measured density in 32 chalcogenide glasses and films.", "g_per_cm3": 3.08}, "thermal_conductivity": {"method": "Calculated by the harmonic theory of Allen and Feldman, in r²SCAN+rVV10 without spin, by our plane-wave PAW DFT code. That relaxed the cell's atoms again at its volume, to 0.003 eV/Å, and found its force constants by perturbation theory, at 300 eV and Γ. They were interpolated to 4×4×4 wavevectors, with the long-ranged forces of the Born charges. A mode's diffusivity sums its couplings to the others by the heat flux, and we gave that sum's delta function a Gaussian's standard deviation of 0.56 meV, which is four spacings of the lower half of the modes. The modes have Bose–Einstein statistics, and the structure is frozen at every temperature. Anharmonicity, the long free paths of sound waves, any electrons' heat and a film's interfaces are left out.", "known_error": "It usually reads low, and it failed its check on changes. For about 35 chalcogenide glasses and films at room temperature, it gave a median of about 0.75 of the measured value, and 0.6 to 1.15 for eight in ten. Most bulk selenides read about 0.7, as did Ge₂Sb₂Te₅, the best-measured film, while one laboratory's films and two Te-rich glasses mostly read high. It followed the changes among bulk Ge–Ga–Se glasses, but among like tellurides it did worse than assuming none. Other temperatures are unchecked, and many such glasses soften or crystallise below 600 K.", "at_300_k_w_per_m_k": 0.208, "along_x_y_and_z_at_300_k_w_per_m_k": [0.234, 0.188, 0.202], "by_temperature_w_per_m_k": {"100 K": 0.168, "150 K": 0.187, "200 K": 0.198, "250 K": 0.204, "300 K": 0.208, "400 K": 0.212, "500 K": 0.214, "600 K": 0.215}}, "dielectric_response": {"method": "Perturbation theory in r²SCAN+rVV10 by our DFT code, on one shifted k-point, with the ions' part from the harmonic modes at Γ. One soft mode can dominate that part in a cell.", "known_error": "These weren't checked against measurements, and defect levels in a quenched cell's gap can inflate them. In 99 chalcogenide cells the electronic constant was a median 6% above that of a method in VASP, and the static one 9%.", "electronic_dielectric_constant": 5.76, "static_dielectric_constant": 7.88, "mean_born_charges_e": {"As": 1.55, "Ge": 2.76, "S": -1.33}}, "run_times": ["r²SCAN+rVV10 relaxation, perturbation theory with a field and Allen–Feldman sums in our DFT code (100 atoms): 531 s on 16 vCPUs (AMD EPYC)."]}